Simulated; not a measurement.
{"formula": "Li2BeGeSe4", "space_group": "I-4", "property": "Bader charges", "method": {"name": "r²SCAN, with Bader's analysis of the density", "program": "our DFT code", "known_error": "In our tests on over 100 crystals, our DFT code's and VASP's mean charges of an element differed by 0.01 e in the median, and by about 0.3 e at most, in perchlorates, where our DFT code's match a calculation with all the electrons."}, "notes": ["A Bader charge is not an oxidation state: in a salt it's usually smaller, and in an alloy it also counts how the atoms share the space.", "Our own script averages the atoms' charges, and gives any maximum of the density on a bond between two like atoms of a non-metal or metalloid to those atoms.", "The remaining notes are on the crystal's structure and ground state.", "The gap in r²SCAN is typically 20 to 30% too narrow, by our tests."], "values": {"mean_charges_e": {"Li": 0.88, "Be": 1.64, "Ge": 1.06, "Se": -1.12}, "mean_basin_volumes_Å3": {"Li": 3.8, "Be": 2.4, "Ge": 15.8, "Se": 36.8}}, "structure": {"cell": {"a": 5.821, "c": 10.22}, "sites": [["Li", "2a", 0, 0, 0], ["Li", "2c", 0, 0.5, 0.25], ["Be", "2b", 0, 0, 0.5], ["Ge", "2d", 0, 0.5, 0.75], ["Se", "8g", 0.2148, 0.2436, 0.6176]], "relaxed_in": "r²SCAN", "starting_structure": "a calculated one, made by putting other elements into a structure from the Materials Project or the Crystallography Open Database and relaxing it with the learned potential PET-OMat"}, "ground_state": {"method": "r²SCAN", "program": "our DFT code", "energy_above_hull_meV_per_atom": 0, "magnetic_order": "none"}, "run_times": {"this_property": ["Our DFT code, r²SCAN single point with Bader charges (8 atoms, 245 k-points): 21 s on 4 vCPUs (Intel Xeon)."]}}